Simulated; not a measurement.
{"series": "The residual resistivity of MoSi2 (C11b) with N between the sites", "what_changes": "their number", "about": "These values are gathered from the members' own records, and the series may have further members that aren't given here. A pair of members is compared in the methods that have both. The methods disagree on it if two put it in opposite orders, each by more than any stated margin, and it's otherwise too close to tell if one is within that margin. Signs are counted likewise. A percentage is null where the mean size is within the margin. Agreement between methods doesn't show that they're right.", "quantities": [{"quantity": "the residual resistivity, in µΩ·cm", "methods_and_checks": ["The Kubo–Greenwood formula on plane-wave DFT in VASP, with our own extrapolation from an added scattering rate η to none, in three random supercells of about 200 sites, with their atoms at rest after relaxations by a learned potential and then PBEsol. That potential alone chose the place between the sites. The cells' scatter leaves a value unsure by several per cent or more, in all the methods alike, so close members' order is unsure. We didn't calculate whether a crystal would hold so much disorder. We compared about 680 of our results with about 3 defects for each 100 sites, in PBEsol, with the dilute limit by another method and program, which they needn't match exactly. In hosts with ample carriers, about 530 defects with no spin gave a median of 0.99 times that limit, with four fifths between 0.78 and 1.22 times, and all between 0.3 and 2.5. Another 70 weak scatterers, whose limit is under 5 µΩ·cm, gave 0.8 to 2.3 times, and 34 that were run with spin 0.2 to 1.9. In semimetals and other hosts with few carriers, 46 gave 0.1 to 3.3 times. That leaves out the cases that we call unresolved and ten whose guests lay in another place, and no larger amount was compared. The functionals share these errors, so their spread is no bound on them. This method narrowly passed its lab check on crystals. r²SCAN (or PBEsol, for three with moments) was off by a factor of 1.32 on average, where our limit for passing is 1.35, against the measured residual resistivities of 21 crystals with 2 to 26% of vacancies or solutes. It gave 0.6 to 1.3 times the measured value, but 3.5 times for one nitride whose perfect crystal is unstable. It put in the right order all ten pairs that differ only in amount, and whose measured values differ by over 20%. None had interstitials or exchanged atoms, and none was of NiAl, TiN, Ru, Mo, Rh or Ir."], "members": [{"member": "3.2 for each 100 of all its sites", "note": "In r²SCAN, PBEsol and LDA the cells differ so much that the value is over 15% unsure. In r²SCAN, PBEsol and LDA a higher range of η moves the value by over 20%. In r²SCAN, PBEsol and LDA the cells have so few levels near the Fermi level that the extrapolation is doubtful. The perfect crystal has few or slow carriers, which so few k-points sample poorly, so with few or weak defects the value may be off severalfold.", "r²SCAN": 156.0, "PBEsol": 165.0, "LDA": 166.0}, {"member": "5.8 for each 100 of all its sites", "note": "In r²SCAN, PBEsol and LDA a higher range of η moves the value by over 20%. In r²SCAN, PBEsol and LDA the cells have so few levels near the Fermi level that the extrapolation is doubtful. Above about 300 µΩ·cm, localisation and the functionals' too small gaps matter, so the true value may be far higher. The perfect crystal has few or slow carriers, which so few k-points sample poorly, so with few or weak defects the value may be off severalfold.", "r²SCAN": 480.0, "PBEsol": 433.0, "LDA": 428.0}, {"member": "12.2 for each 100 of all its sites", "note": "Above about 300 µΩ·cm, localisation and the functionals' too small gaps matter, so the true value may be far higher. The perfect crystal has few or slow carriers, which so few k-points sample poorly, so with few or weak defects the value may be off severalfold. A relaxation stopped early, with forces of up to 1.21 eV/Å and pressures of up to 0.2 GPa.", "r²SCAN": 679.0, "PBEsol": 639.0, "LDA": 635.0}], "agreement": {"margin": 2.0, "all methods": {"on_each_member's_sign": {"agree": 3, "disagree": 0}, "on_each_pair's_order": {"agree": 3, "disagree": 0}}, "PBEsol against r²SCAN": {"on_each_member's_sign": {"agree": 3, "disagree": 0}, "on_each_pair's_order": {"agree": 3, "disagree": 0}, "mean_difference": -26.0, "mean_absolute_difference_as_percent_of_the_mean_size": 7.3, "mean_absolute_difference_in_changes_between_members_as_percent_of_their_mean_size": 10.7}, "LDA against r²SCAN": {"on_each_member's_sign": {"agree": 3, "disagree": 0}, "on_each_pair's_order": {"agree": 3, "disagree": 0}, "mean_difference": -28.7, "mean_absolute_difference_as_percent_of_the_mean_size": 8.1, "mean_absolute_difference_in_changes_between_members_as_percent_of_their_mean_size": 11.9}}}]}